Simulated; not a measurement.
{"material": "amorphous Ga₀.₉Sn₀.₁O₁.₅₅ on 4H-SiC", "family": "amorphous insulators on GaN and silicon carbide", "design": {"channel": "4H-SiC", "host": "Ga", "guest": "Sn", "share": 0.1, "nitrogen": 0}, "what": "one periodic stack of amorphous Ga₀.₉Sn₀.₁O₁.₅₅ and 4H-SiC(0001), with two interfaces", "formula": "Ga40Sn4C120H24O80Si120", "method": "Quenched from the melt with the learned potential PET-MAD, and partly relaxed in r²SCAN with the channel's inner planes held. The barriers use this stack's line-up, HSE06 edges for the channel, and dielectric-dependent PBE0 edges for the vibrating glass. The channel is two mirrored halves, whose backs are capped with hydrogen and face each other across a gap.", "check_against_measurements": {"summary": "Barriers for holes were compared with 18 photoemission values from three groups, mostly of simple oxides on GaN. A change of insulator within one group's values was 0.63 eV off, against 1.03 eV for predicting no change, but among the metal oxides alone it was hardly better than predicting no change. Barriers for electrons failed the same check (1.6 eV off, no better than no change), and oxynitrides, the interface's own dipole and the other properties are unchecked.", "properties": {"barrier for holes": {"bar": "missed, with an error in a change of 0.63 eV, where 0.5 was allowed and predicting no change gives 1.03", "least_change_taken_as_resolved": "0.65 eV"}}, "failed": {"barrier for electrons": "an error in a change of 1.63 eV, against a bar of 0.50 and 1.60 for predicting no change"}}, "known_limit": "Against 12 measured cases on GaN and SiC, ten of this method's conduction edges were within about 0.8 eV, as often high as low. MgO's was about 3 eV too low, and that of an oxide of Al and Ti 1.5 eV too high. So a change in the barrier for electrons between insulators was no better than predicting none.", "caveats": ["By our own rule, a cell is partly crystallised if its cations' strongest Bragg peak is over half a perfect crystal's. Glassy ones have 0.15 to 0.4 of it, and some lie between.", "The hybrid's gaps of these glasses can miss those of real films by about 2 eV either way. Silica's is 9.9 eV against a measured 8.9 (Afanas'ev and Stesmans, 2000), and MgO's barriers on GaN are 2.3 eV for holes and 0.1 for electrons, against a measured 1.2 and 2.8 (Supardan and colleagues, 2019)."], "quench_ps": 14.1, "partly_crystallised": false, "strongest_bragg_peak_of_the_cations": 0.451, "barriers_ev": {"electrons": -1.173, "holes": 2.373}, "r2scan_gap_at_one_k_point_ev": 1.943, "largest_force_left_ev_angstrom": 0.044, "structure_from_learned_potential": {"lattice_angstrom": [[9.228, 5.328, 0.0], [-9.228, 5.328, 0.0], [0.0, 0.0, 44.842]], "sites_fractional": [["Si", 0.0046, 0.5014, 0.6112], ["Si", 0.1694, 0.8341, 0.6118], ["Si", 0.0043, 0.0003, 0.6099], ["Si", 0.1724, 0.3349, 0.6112], ["Si", 0.3381, 0.6726, 0.6111], ["Si", 0.337, 0.1697, 0.611], ["Si", 0.4997, 0.504, 0.6127], ["Si", 0.6707, 0.8384, 0.6109], ["Si", 0.5044, 0.003, 0.6113], ["Si", 0.6712, 0.3387, 0.6115], ["Si", 0.8376, 0.667, 0.6125], ["Si", 0.8404, 0.1715, 0.6108], ["C", 0.1699, 0.6689, 0.5972], ["C", 0.3367, 0.0019, 0.5976], ["C", 0.1704, 0.168, 0.5969], ["C", 0.335, 0.5039, 0.5972], ["C", 0.5042, 0.8374, 0.5969], ["C", 0.5032, 0.3372, 0.5976], ["C", 0.6705, 0.6696, 0.5985], ["C", 0.8379, 0.0031, 0.5969], ["C", 0.6709, 0.1702, 0.5977], ["C", 0.8373, 0.5019, 0.5974], ["C", 0.0028, 0.8334, 0.5972], ["C", 0.0056, 0.3361, 0.597], ["Si", 0.167, 0.6669, 0.5552], ["Si", 0.3338, 0.0002, 0.5553], ["Si", 0.1674, 0.167, 0.5549], ["Si", 0.3334, 0.5007, 0.5552], ["Si", 0.5005, 0.8339, 0.5549], ["Si", 0.5005, 0.3342, 0.5554], ["Si", 0.6673, 0.6669, 0.5558], ["Si", 0.8339, 0.0004, 0.5549], ["Si", 0.6672, 0.1673, 0.5553], ["Si", 0.8338, 0.5003, 0.5553], ["Si", 0.0002, 0.8329, 0.5551], ["Si", 0.0011, 0.334, 0.555], ["C", 0.1667, 0.5, 0.5411], ["C", 0.3333, 0.8333, 0.5411], ["C", 0.1667, 1.0, 0.5411], ["C", 0.3333, 0.3333, 0.5411], ["C", 0.5, 0.6667, 0.5411], ["C", 0.5, 0.1667, 0.5411], ["C", 0.6667, 0.5, 0.5411], ["C", 0.8333, 0.8333, 0.5411], ["C", 0.6667, 1.0, 0.5411], ["C", 0.8333, 0.3333, 0.5411], ["C", 0.0, 0.6667, 0.5411], ["C", 0.0, 0.1667, 0.5411], ["Si", 0.1667, 0.5, 0.4988], ["Si", 0.3333, 0.8333, 0.4988], ["Si", 0.1667, 1.0, 0.4988], ["Si", 0.3333, 0.3333, 0.4988], ["Si", 0.5, 0.6667, 0.4988], ["Si", 0.5, 0.1667, 0.4988], ["Si", 0.6667, 0.5, 0.4988], ["Si", 0.8333, 0.8333, 0.4988], ["Si", 0.6667, 1.0, 0.4988], ["Si", 0.8333, 0.3333, 0.4988], ["Si", 0.0, 0.6667, 0.4988], ["Si", 0.0, 0.1667, 0.4988], ["C", 0.1667, 0.6667, 0.4848], ["C", 0.3333, 0.0, 0.4848], ["C", 0.1667, 0.1667, 0.4848], ["C", 0.3333, 0.5, 0.4848], ["C", 0.5, 0.8333, 0.4848], ["C", 0.5, 0.3333, 0.4848], ["C", 0.6667, 0.6667, 0.4848], ["C", 0.8333, 0.0, 0.4848], ["C", 0.6667, 0.1667, 0.4848], ["C", 0.8333, 0.5, 0.4848], ["C", 0.0, 0.8333, 0.4848], ["C", 0.0, 0.3333, 0.4848], ["Si", 0.1667, 0.6667, 0.4427], ["Si", 0.3333, 0.0, 0.4427], ["Si", 0.1667, 0.1667, 0.4427], ["Si", 0.3333, 0.5, 0.4427], ["Si", 0.5, 0.8333, 0.4427], ["Si", 0.5, 0.3333, 0.4427], ["Si", 0.6667, 0.6667, 0.4427], ["Si", 0.8333, 0.0, 0.4427], ["Si", 0.6667, 0.1667, 0.4427], ["Si", 0.8333, 0.5, 0.4427], ["Si", 0.0, 0.8333, 0.4427], ["Si", 0.0, 0.3333, 0.4427], ["C", 1.0, 0.5, 0.4288], ["C", 0.1667, 0.8333, 0.4288], ["C", 0.0, 0.0, 0.4288], ["C", 0.1667, 0.3333, 0.4288], ["C", 0.3333, 0.6667, 0.4288], ["C", 0.3333, 0.1667, 0.4288], ["C", 0.5, 0.5, 0.4288], ["C", 0.6667, 0.8333, 0.4288], ["C", 0.5, 1.0, 0.4288], ["C", 0.6667, 0.3333, 0.4288], ["C", 0.8333, 0.6667, 0.4288], ["C", 0.8333, 0.1667, 0.4288], ["Si", 1.0, 0.5, 0.3865], ["Si", 0.1667, 0.8333, 0.3865], ["Si", 0.0, 0.0, 0.3865], ["Si", 0.1667, 0.3333, 0.3865], ["Si", 0.3333, 0.6667, 0.3865], ["Si", 0.3333, 0.1667, 0.3865], ["Si", 0.5, 0.5, 0.3865], ["Si", 0.6667, 0.8333, 0.3865], ["Si", 0.5, 1.0, 0.3865], ["Si", 0.6667, 0.3333, 0.3865], ["Si", 0.8333, 0.6667, 0.3865], ["Si", 0.8333, 0.1667, 0.3865], ["C", 0.1667, 0.6667, 0.3725], ["C", 0.3333, 0.0, 0.3725], ["C", 0.1667, 0.1667, 0.3725], ["C", 0.3333, 0.5, 0.3725], ["C", 0.5, 0.8333, 0.3725], ["C", 0.5, 0.3333, 0.3725], ["C", 0.6667, 0.6667, 0.3725], ["C", 0.8333, 0.0, 0.3725], ["C", 0.6667, 0.1667, 0.3725], ["C", 0.8333, 0.5, 0.3725], ["C", 0.0, 0.8333, 0.3725], ["C", 0.0, 0.3333, 0.3725], ["H", 0.1667, 0.6667, 0.3486], ["H", 0.3333, 0.0, 0.3486], ["H", 0.1667, 0.1667, 0.3486], ["H", 0.3333, 0.5, 0.3486], ["H", 0.5, 0.8333, 0.3486], ["H", 0.5, 0.3333, 0.3486], ["H", 0.6667, 0.6667, 0.3486], ["H", 0.8333, 0.0, 0.3486], ["H", 0.6667, 0.1667, 0.3486], ["H", 0.8333, 0.5, 0.3486], ["H", 0.0, 0.8333, 0.3486], ["H", 0.0, 0.3333, 0.3486], ["Si", 0.9938, 0.4978, 0.0], ["Si", 0.164, 0.8338, 0.9995], ["Si", 0.9962, 0.9977, 0.9993], ["Si", 0.1629, 0.3341, 0.0012], ["Si", 0.3282, 0.6685, 0.9992], ["Si", 0.3289, 0.1668, 0.0014], ["Si", 0.4984, 0.5003, 0.0], ["Si", 0.6656, 0.8371, 0.9981], ["Si", 0.4959, 0.9995, 0.0001], ["Si", 0.6605, 0.3306, 0.0007], ["Si", 0.8291, 0.6664, 0.9989], ["Si", 0.8284, 0.1665, 0.9996], ["C", 0.1614, 0.6659, 0.0138], ["C", 0.3307, 0.0002, 0.0143], ["C", 0.162, 0.1656, 0.0142], ["C", 0.332, 0.5024, 0.0137], ["C", 0.4974, 0.8335, 0.0131], ["C", 0.4963, 0.3331, 0.0147], ["C", 0.6639, 0.6688, 0.0132], ["C", 0.8316, 0.001, 0.0134], ["C", 0.6621, 0.1652, 0.0144], ["C", 0.8282, 0.4989, 0.0136], ["C", 0.9968, 0.8319, 0.0136], ["C", 0.9956, 0.3326, 0.0143], ["Si", 0.1656, 0.6665, 0.0559], ["Si", 0.3331, 1.0, 0.0562], ["Si", 0.1655, 0.1661, 0.0562], ["Si", 0.3335, 0.501, 0.0559], ["Si", 0.4998, 0.8332, 0.0556], ["Si", 0.4995, 0.3333, 0.0564], ["Si", 0.6662, 0.6674, 0.0556], ["Si", 0.8331, 0.0001, 0.0557], ["Si", 0.6658, 0.1662, 0.0562], ["Si", 0.8326, 0.5001, 0.0559], ["Si", 0.9993, 0.8328, 0.0557], ["Si", 0.9991, 0.333, 0.0562], ["C", 0.1667, 0.5, 0.0701], ["C", 0.3333, 0.8333, 0.0701], ["C", 0.1667, 1.0, 0.0701], ["C", 0.3333, 0.3333, 0.0701], ["C", 0.5, 0.6667, 0.0701], ["C", 0.5, 0.1667, 0.0701], ["C", 0.6667, 0.5, 0.0701], ["C", 0.8333, 0.8333, 0.0701], ["C", 0.6667, 1.0, 0.0701], ["C", 0.8333, 0.3333, 0.0701], ["C", 0.0, 0.6667, 0.0701], ["C", 0.0, 0.1667, 0.0701], ["Si", 0.1667, 0.5, 0.1123], ["Si", 0.3333, 0.8333, 0.1123], ["Si", 0.1667, 1.0, 0.1123], ["Si", 0.3333, 0.3333, 0.1123], ["Si", 0.5, 0.6667, 0.1123], ["Si", 0.5, 0.1667, 0.1123], ["Si", 0.6667, 0.5, 0.1123], ["Si", 0.8333, 0.8333, 0.1123], ["Si", 0.6667, 1.0, 0.1123], ["Si", 0.8333, 0.3333, 0.1123], ["Si", 0.0, 0.6667, 0.1123], ["Si", 0.0, 0.1667, 0.1123], ["C", 0.1667, 0.6667, 0.1264], ["C", 0.3333, 0.0, 0.1264], ["C", 0.1667, 0.1667, 0.1264], ["C", 0.3333, 0.5, 0.1264], ["C", 0.5, 0.8333, 0.1264], ["C", 0.5, 0.3333, 0.1264], ["C", 0.6667, 0.6667, 0.1264], ["C", 0.8333, 0.0, 0.1264], ["C", 0.6667, 0.1667, 0.1264], ["C", 0.8333, 0.5, 0.1264], ["C", 0.0, 0.8333, 0.1264], ["C", 0.0, 0.3333, 0.1264], ["Si", 0.1667, 0.6667, 0.1685], ["Si", 0.3333, 0.0, 0.1685], ["Si", 0.1667, 0.1667, 0.1685], ["Si", 0.3333, 0.5, 0.1685], ["Si", 0.5, 0.8333, 0.1685], ["Si", 0.5, 0.3333, 0.1685], ["Si", 0.6667, 0.6667, 0.1685], ["Si", 0.8333, 0.0, 0.1685], ["Si", 0.6667, 0.1667, 0.1685], ["Si", 0.8333, 0.5, 0.1685], ["Si", 0.0, 0.8333, 0.1685], ["Si", 0.0, 0.3333, 0.1685], ["C", 1.0, 0.5, 0.1824], ["C", 0.1667, 0.8333, 0.1824], ["C", 0.0, 0.0, 0.1824], ["C", 0.1667, 0.3333, 0.1824], ["C", 0.3333, 0.6667, 0.1824], ["C", 0.3333, 0.1667, 0.1824], ["C", 0.5, 0.5, 0.1824], ["C", 0.6667, 0.8333, 0.1824], ["C", 0.5, 1.0, 0.1824], ["C", 0.6667, 0.3333, 0.1824], ["C", 0.8333, 0.6667, 0.1824], ["C", 0.8333, 0.1667, 0.1824], ["Si", 1.0, 0.5, 0.2246], ["Si", 0.1667, 0.8333, 0.2246], ["Si", 0.0, 0.0, 0.2246], ["Si", 0.1667, 0.3333, 0.2246], ["Si", 0.3333, 0.6667, 0.2246], ["Si", 0.3333, 0.1667, 0.2246], ["Si", 0.5, 0.5, 0.2246], ["Si", 0.6667, 0.8333, 0.2246], ["Si", 0.5, 1.0, 0.2246], ["Si", 0.6667, 0.3333, 0.2246], ["Si", 0.8333, 0.6667, 0.2246], ["Si", 0.8333, 0.1667, 0.2246], ["C", 0.1667, 0.6667, 0.2387], ["C", 0.3333, 0.0, 0.2387], ["C", 0.1667, 0.1667, 0.2387], ["C", 0.3333, 0.5, 0.2387], ["C", 0.5, 0.8333, 0.2387], ["C", 0.5, 0.3333, 0.2387], ["C", 0.6667, 0.6667, 0.2387], ["C", 0.8333, 0.0, 0.2387], ["C", 0.6667, 0.1667, 0.2387], ["C", 0.8333, 0.5, 0.2387], ["C", 0.0, 0.8333, 0.2387], ["C", 0.0, 0.3333, 0.2387], ["H", 0.1667, 0.6667, 0.2625], ["H", 0.3333, 0.0, 0.2625], ["H", 0.1667, 0.1667, 0.2625], ["H", 0.3333, 0.5, 0.2625], ["H", 0.5, 0.8333, 0.2625], ["H", 0.5, 0.3333, 0.2625], ["H", 0.6667, 0.6667, 0.2625], ["H", 0.8333, 0.0, 0.2625], ["H", 0.6667, 0.1667, 0.2625], ["H", 0.8333, 0.5, 0.2625], ["H", 0.0, 0.8333, 0.2625], ["H", 0.0, 0.3333, 0.2625], ["Ga", 0.3235, 0.3446, 0.9415], ["O", 0.8616, 0.8503, 0.6943], ["O", 0.4878, 0.2162, 0.8613], ["O", 0.4657, 0.3169, 0.9176], ["O", 0.5314, 0.9832, 0.7532], ["Ga", 0.5087, 0.8365, 0.8706], ["O", 0.3588, 0.6719, 0.7605], ["Ga", 0.1561, 0.9961, 0.939], ["O", 0.6814, 0.8046, 0.7452], ["O", 0.8995, 0.7399, 0.795], ["Ga", 0.2038, 0.0219, 0.7356], ["Ga", 0.1822, 0.6778, 0.6767], ["O", 0.94, 0.0448, 0.806], ["O", 0.7419, 0.2512, 0.8471], ["Sn", 0.9653, 0.3545, 0.8455], ["O", 0.0083, 0.881, 0.9113], ["Ga", 0.5272, 0.3646, 0.7189], ["O", 0.3484, 0.6953, 0.6476], ["O", 0.8724, 0.8535, 0.8519], ["O", 0.351, 0.8194, 0.6981], ["O", 0.5824, 0.6487, 0.8064], ["O", 0.1695, 0.3444, 0.965], ["O", 0.8509, 0.6632, 0.6488], ["O", 0.4055, 0.9089, 0.8476], ["O", 0.379, 0.3264, 0.8097], ["O", 0.8258, 0.0067, 0.9146], ["O", 0.7632, 0.4515, 0.9134], ["Ga", 0.4791, 0.4986, 0.8353], ["Ga", 0.2306, 0.8239, 0.8253], ["Ga", 0.7705, 0.6962, 0.8237], ["Sn", 0.8522, 0.0155, 0.6735], ["O", 0.1765, 0.8492, 0.9631], ["O", 0.514, 0.6822, 0.6952], ["Ga", 0.0237, 0.9293, 0.7916], ["O", 0.3406, 0.1697, 0.648], ["O", 0.9852, 0.4831, 0.9634], ["Ga", 0.5733, 0.0832, 0.8374], ["O", 0.8181, 0.665, 0.9626], ["O", 0.0169, 0.6767, 0.6932], ["Ga", 0.8377, 0.5148, 0.6783], ["O", 0.813, 0.168, 0.9634], ["Ga", 0.8459, 0.3428, 0.7375], ["O", 0.0232, 0.1879, 0.6928], ["Ga", 0.8193, 0.3277, 0.9378], ["O", 0.0074, 0.497, 0.6478], ["Ga", 0.1509, 0.5032, 0.94], ["O", 0.114, 0.7834, 0.8595], ["O", 0.1733, 0.1828, 0.916], ["Ga", 0.3649, 0.5097, 0.6783], ["Ga", 0.0824, 0.6254, 0.8809], ["O", 0.4998, 0.4859, 0.7506], ["Ga", 0.6875, 0.7015, 0.7076], ["O", 0.3105, 0.6738, 0.963], ["Ga", 0.5307, 0.6608, 0.7669], ["Sn", 0.1522, 0.5227, 0.7777], ["O", 0.5097, 0.1947, 0.7044], ["Ga", 0.9947, 0.1799, 0.9078], ["O", 0.1618, 0.0166, 0.6958], ["O", 0.4949, 0.129, 0.8051], ["O", 0.4982, 0.4856, 0.9633], ["O", 0.0142, 0.4997, 0.7481], ["Ga", 0.6632, 0.0004, 0.935], ["O", 0.1799, 0.6489, 0.8113], ["O", 0.9869, 0.3459, 0.9168], ["O", 0.3236, 0.1702, 0.9645], ["Ga", 0.0215, 0.8389, 0.6751], ["Ga", 0.6654, 0.5323, 0.9358], ["O", 0.6792, 0.9878, 0.6976], ["Ga", 0.5248, 0.1507, 0.764], ["O", 0.3725, 0.1894, 0.7521], ["O", 0.0035, 0.3399, 0.8032], ["O", 0.1511, 0.5054, 0.865], ["O", 0.0055, 0.9944, 0.647], ["O", 0.6638, 0.526, 0.8459], ["Ga", 0.5104, 0.8426, 0.6747], ["O", 0.1729, 0.6664, 0.9162], ["O", 0.3238, 0.0116, 0.9189], ["Ga", 0.8276, 0.8404, 0.9318], ["O", 0.4869, 0.5086, 0.648], ["Ga", 0.2025, 0.1935, 0.6775], ["O", 0.6752, 0.322, 0.7517], ["O", 0.5079, 0.0091, 0.6485], ["O", 0.8595, 0.1787, 0.6473], ["O", 0.6565, 0.1663, 0.9182], ["Ga", 0.8552, 0.0145, 0.8435], ["Ga", 0.4953, 0.167, 0.9367], ["Ga", 0.3435, 0.1485, 0.8259], ["O", 0.0724, 0.0502, 0.7589], ["O", 0.9983, 0.9868, 0.9627], ["O", 0.9117, 0.5006, 0.8619], ["O", 0.2028, 0.0836, 0.8593], ["Ga", 0.5087, 0.1725, 0.6658], ["O", 0.3519, 0.3797, 0.8651], ["Ga", 0.0165, 0.3516, 0.6759], ["O", 0.4941, 0.8654, 0.9111], ["Ga", 0.3522, 0.826, 0.7392], ["O", 0.2995, 0.4859, 0.9205], ["O", 0.673, 0.8637, 0.6474], ["Ga", 0.313, 0.5133, 0.8814], ["Ga", 0.6962, 0.987, 0.7385], ["O", 0.3509, 0.3477, 0.699], ["O", 0.4613, 0.6542, 0.8597], ["O", 0.8621, 0.3631, 0.696], ["Ga", 0.3324, 0.2173, 0.8861], ["O", 0.6534, 0.3247, 0.9638], ["O", 0.6658, 0.9692, 0.8467], ["Ga", 0.0498, 0.9053, 0.8715], ["O", 0.6703, 0.3394, 0.6484], ["O", 0.4916, 0.9973, 0.9628], ["Ga", 0.3246, 0.8359, 0.935], ["O", 0.1776, 0.3265, 0.6477], ["Sn", 0.694, 0.3862, 0.8714], ["Ga", 0.0019, 0.1833, 0.7751], ["O", 0.1836, 0.3494, 0.7661], ["O", 0.2015, 0.9687, 0.8088], ["O", 0.2244, 0.8777, 0.7513], ["O", 0.8487, 0.1642, 0.751], ["O", 0.6872, 0.6803, 0.9128], ["O", 0.1922, 0.5115, 0.6897], ["O", 0.1641, 0.8262, 0.6482], ["Ga", 0.346, 0.333, 0.7694], ["O", 0.9713, 0.1842, 0.8648], ["O", 0.6772, 0.8568, 0.9618], ["O", 0.6941, 0.5303, 0.7035]]}, "structure_after_r2scan": {"lattice_angstrom": [[9.228, 5.328, 0.0], [-9.228, 5.328, 0.0], [0.0, 0.0, 44.842]], "sites_fractional": [["Si", 0.0025, 0.499, 0.611], ["Si", 0.168, 0.8318, 0.6117], ["Si", 0.0031, 0.9986, 0.6098], ["Si", 0.1708, 0.333, 0.6109], ["Si", 0.3364, 0.6699, 0.6107], ["Si", 0.3353, 0.1674, 0.6109], ["Si", 0.4984, 0.5015, 0.6124], ["Si", 0.6689, 0.8361, 0.6107], ["Si", 0.5028, 0.0007, 0.6112], ["Si", 0.6697, 0.3364, 0.6113], ["Si", 0.8362, 0.6651, 0.6122], ["Si", 0.8388, 0.1695, 0.6107], ["C", 0.1683, 0.6667, 0.5973], ["C", 0.3352, 0.9999, 0.5977], ["C", 0.169, 0.1662, 0.597], ["C", 0.3338, 0.5018, 0.597], ["C", 0.5026, 0.8353, 0.5969], ["C", 0.5019, 0.3351, 0.5976], ["C", 0.6692, 0.6677, 0.5985], ["C", 0.8366, 0.0012, 0.597], ["C", 0.6696, 0.1682, 0.5978], ["C", 0.8357, 0.5, 0.5973], ["C", 0.0017, 0.832, 0.5972], ["C", 0.004, 0.3343, 0.5969], ["Si", 0.1668, 0.6665, 0.5551], ["Si", 0.3335, 0.9998, 0.5553], ["Si", 0.1673, 0.1666, 0.5549], ["Si", 0.3331, 0.5003, 0.5551], ["Si", 0.5003, 0.8336, 0.5549], ["Si", 0.5003, 0.3338, 0.5554], ["Si", 0.6671, 0.6666, 0.5557], ["Si", 0.8338, 0.0001, 0.5549], ["Si", 0.667, 0.1669, 0.5553], ["Si", 0.8335, 0.4999, 0.5552], ["Si", 0.0001, 0.8327, 0.5551], ["Si", 0.0009, 0.3337, 0.555], ["C", 0.1667, 0.5, 0.5411], ["C", 0.3333, 0.8333, 0.5411], ["C", 0.1667, 1.0, 0.5411], ["C", 0.3333, 0.3333, 0.5411], ["C", 0.5, 0.6667, 0.5411], ["C", 0.5, 0.1667, 0.5411], ["C", 0.6667, 0.5, 0.5411], ["C", 0.8333, 0.8333, 0.5411], ["C", 0.6667, 1.0, 0.5411], ["C", 0.8333, 0.3333, 0.5411], ["C", 0.0, 0.6667, 0.5411], ["C", 0.0, 0.1667, 0.5411], ["Si", 0.1667, 0.5, 0.4988], ["Si", 0.3333, 0.8333, 0.4988], ["Si", 0.1667, 1.0, 0.4988], ["Si", 0.3333, 0.3333, 0.4988], ["Si", 0.5, 0.6667, 0.4988], ["Si", 0.5, 0.1667, 0.4988], ["Si", 0.6667, 0.5, 0.4988], ["Si", 0.8333, 0.8333, 0.4988], ["Si", 0.6667, 1.0, 0.4988], ["Si", 0.8333, 0.3333, 0.4988], ["Si", 0.0, 0.6667, 0.4988], ["Si", 0.0, 0.1667, 0.4988], ["C", 0.1667, 0.6667, 0.4848], ["C", 0.3333, 0.0, 0.4848], ["C", 0.1667, 0.1667, 0.4848], ["C", 0.3333, 0.5, 0.4848], ["C", 0.5, 0.8333, 0.4848], ["C", 0.5, 0.3333, 0.4848], ["C", 0.6667, 0.6667, 0.4848], ["C", 0.8333, 0.0, 0.4848], ["C", 0.6667, 0.1667, 0.4848], ["C", 0.8333, 0.5, 0.4848], ["C", 0.0, 0.8333, 0.4848], ["C", 0.0, 0.3333, 0.4848], ["Si", 0.1667, 0.6667, 0.4427], ["Si", 0.3333, 0.0, 0.4427], ["Si", 0.1667, 0.1667, 0.4427], ["Si", 0.3333, 0.5, 0.4427], ["Si", 0.5, 0.8333, 0.4427], ["Si", 0.5, 0.3333, 0.4427], ["Si", 0.6667, 0.6667, 0.4427], ["Si", 0.8333, 0.0, 0.4427], ["Si", 0.6667, 0.1667, 0.4427], ["Si", 0.8333, 0.5, 0.4427], ["Si", 0.0, 0.8333, 0.4427], ["Si", 0.0, 0.3333, 0.4427], ["C", 1.0, 0.5, 0.4288], ["C", 0.1667, 0.8333, 0.4288], ["C", 0.0, 0.0, 0.4288], ["C", 0.1667, 0.3333, 0.4288], ["C", 0.3333, 0.6667, 0.4288], ["C", 0.3333, 0.1667, 0.4288], ["C", 0.5, 0.5, 0.4288], ["C", 0.6667, 0.8333, 0.4288], ["C", 0.5, 1.0, 0.4288], ["C", 0.6667, 0.3333, 0.4288], ["C", 0.8333, 0.6667, 0.4288], ["C", 0.8333, 0.1667, 0.4288], ["Si", 1.0, 0.5, 0.3865], ["Si", 0.1667, 0.8333, 0.3865], ["Si", 0.0, 0.0, 0.3865], ["Si", 0.1667, 0.3333, 0.3865], ["Si", 0.3333, 0.6667, 0.3865], ["Si", 0.3333, 0.1667, 0.3865], ["Si", 0.5, 0.5, 0.3865], ["Si", 0.6667, 0.8333, 0.3865], ["Si", 0.5, 1.0, 0.3865], ["Si", 0.6667, 0.3333, 0.3865], ["Si", 0.8333, 0.6667, 0.3865], ["Si", 0.8333, 0.1667, 0.3865], ["C", 0.1667, 0.6667, 0.3725], ["C", 0.3333, 0.0, 0.3725], ["C", 0.1667, 0.1667, 0.3725], ["C", 0.3333, 0.5, 0.3725], ["C", 0.5, 0.8333, 0.3725], ["C", 0.5, 0.3333, 0.3725], ["C", 0.6667, 0.6667, 0.3725], ["C", 0.8333, 0.0, 0.3725], ["C", 0.6667, 0.1667, 0.3725], ["C", 0.8333, 0.5, 0.3725], ["C", 0.0, 0.8333, 0.3725], ["C", 0.0, 0.3333, 0.3725], ["H", 0.1667, 0.6667, 0.3486], ["H", 0.3333, 0.0, 0.3486], ["H", 0.1667, 0.1667, 0.3486], ["H", 0.3333, 0.5, 0.3486], ["H", 0.5, 0.8333, 0.3486], ["H", 0.5, 0.3333, 0.3486], ["H", 0.6667, 0.6667, 0.3486], ["H", 0.8333, 0.0, 0.3486], ["H", 0.6667, 0.1667, 0.3486], ["H", 0.8333, 0.5, 0.3486], ["H", 0.0, 0.8333, 0.3486], ["H", 0.0, 0.3333, 0.3486], ["Si", 0.9947, 0.4964, 1.0], ["Si", 0.1646, 0.8324, 0.9996], ["Si", 0.9968, 0.9965, 0.9995], ["Si", 0.1637, 0.3327, 0.0013], ["Si", 0.3289, 0.667, 0.9994], ["Si", 0.3297, 0.1656, 0.0016], ["Si", 0.499, 0.4988, 0.0001], ["Si", 0.666, 0.8355, 0.9984], ["Si", 0.4967, 0.9984, 0.0003], ["Si", 0.6615, 0.3298, 0.0008], ["Si", 0.8299, 0.6654, 0.9991], ["Si", 0.8291, 0.1649, 0.9997], ["C", 0.162, 0.6647, 0.0137], ["C", 0.3312, 0.9991, 0.0142], ["C", 0.1627, 0.1646, 0.0141], ["C", 0.3326, 0.5011, 0.0136], ["C", 0.4978, 0.8323, 0.013], ["C", 0.4971, 0.332, 0.0146], ["C", 0.6644, 0.6675, 0.0131], ["C", 0.8321, 0.9997, 0.0134], ["C", 0.663, 0.1644, 0.0143], ["C", 0.8293, 0.4981, 0.0134], ["C", 0.9975, 0.8308, 0.0135], ["C", 0.9964, 0.3313, 0.0141], ["Si", 0.1655, 0.6662, 0.0559], ["Si", 0.3331, 0.9998, 0.0562], ["Si", 0.1655, 0.1659, 0.0562], ["Si", 0.3337, 0.5008, 0.0559], ["Si", 0.4998, 0.8329, 0.0557], ["Si", 0.4996, 0.333, 0.0564], ["Si", 0.6662, 0.6671, 0.0556], ["Si", 0.8333, 0.9999, 0.0557], ["Si", 0.6658, 0.166, 0.0562], ["Si", 0.8328, 0.4999, 0.0559], ["Si", 0.9994, 0.8325, 0.0558], ["Si", 0.9991, 0.3327, 0.0561], ["C", 0.1667, 0.5, 0.0701], ["C", 0.3333, 0.8333, 0.0701], ["C", 0.1667, 1.0, 0.0701], ["C", 0.3333, 0.3333, 0.0701], ["C", 0.5, 0.6667, 0.0701], ["C", 0.5, 0.1667, 0.0701], ["C", 0.6667, 0.5, 0.0701], ["C", 0.8333, 0.8333, 0.0701], ["C", 0.6667, 1.0, 0.0701], ["C", 0.8333, 0.3333, 0.0701], ["C", 0.0, 0.6667, 0.0701], ["C", 0.0, 0.1667, 0.0701], ["Si", 0.1667, 0.5, 0.1123], ["Si", 0.3333, 0.8333, 0.1123], ["Si", 0.1667, 1.0, 0.1123], ["Si", 0.3333, 0.3333, 0.1123], ["Si", 0.5, 0.6667, 0.1123], ["Si", 0.5, 0.1667, 0.1123], ["Si", 0.6667, 0.5, 0.1123], ["Si", 0.8333, 0.8333, 0.1123], ["Si", 0.6667, 1.0, 0.1123], ["Si", 0.8333, 0.3333, 0.1123], ["Si", 0.0, 0.6667, 0.1123], ["Si", 0.0, 0.1667, 0.1123], ["C", 0.1667, 0.6667, 0.1264], ["C", 0.3333, 0.0, 0.1264], ["C", 0.1667, 0.1667, 0.1264], ["C", 0.3333, 0.5, 0.1264], ["C", 0.5, 0.8333, 0.1264], ["C", 0.5, 0.3333, 0.1264], ["C", 0.6667, 0.6667, 0.1264], ["C", 0.8333, 0.0, 0.1264], ["C", 0.6667, 0.1667, 0.1264], ["C", 0.8333, 0.5, 0.1264], ["C", 0.0, 0.8333, 0.1264], ["C", 0.0, 0.3333, 0.1264], ["Si", 0.1667, 0.6667, 0.1685], ["Si", 0.3333, 0.0, 0.1685], ["Si", 0.1667, 0.1667, 0.1685], ["Si", 0.3333, 0.5, 0.1685], ["Si", 0.5, 0.8333, 0.1685], ["Si", 0.5, 0.3333, 0.1685], ["Si", 0.6667, 0.6667, 0.1685], ["Si", 0.8333, 0.0, 0.1685], ["Si", 0.6667, 0.1667, 0.1685], ["Si", 0.8333, 0.5, 0.1685], ["Si", 0.0, 0.8333, 0.1685], ["Si", 0.0, 0.3333, 0.1685], ["C", 1.0, 0.5, 0.1824], ["C", 0.1667, 0.8333, 0.1824], ["C", 0.0, 0.0, 0.1824], ["C", 0.1667, 0.3333, 0.1824], ["C", 0.3333, 0.6667, 0.1824], ["C", 0.3333, 0.1667, 0.1824], ["C", 0.5, 0.5, 0.1824], ["C", 0.6667, 0.8333, 0.1824], ["C", 0.5, 1.0, 0.1824], ["C", 0.6667, 0.3333, 0.1824], ["C", 0.8333, 0.6667, 0.1824], ["C", 0.8333, 0.1667, 0.1824], ["Si", 1.0, 0.5, 0.2246], ["Si", 0.1667, 0.8333, 0.2246], ["Si", 0.0, 0.0, 0.2246], ["Si", 0.1667, 0.3333, 0.2246], ["Si", 0.3333, 0.6667, 0.2246], ["Si", 0.3333, 0.1667, 0.2246], ["Si", 0.5, 0.5, 0.2246], ["Si", 0.6667, 0.8333, 0.2246], ["Si", 0.5, 1.0, 0.2246], ["Si", 0.6667, 0.3333, 0.2246], ["Si", 0.8333, 0.6667, 0.2246], ["Si", 0.8333, 0.1667, 0.2246], ["C", 0.1667, 0.6667, 0.2387], ["C", 0.3333, 0.0, 0.2387], ["C", 0.1667, 0.1667, 0.2387], ["C", 0.3333, 0.5, 0.2387], ["C", 0.5, 0.8333, 0.2387], ["C", 0.5, 0.3333, 0.2387], ["C", 0.6667, 0.6667, 0.2387], ["C", 0.8333, 0.0, 0.2387], ["C", 0.6667, 0.1667, 0.2387], ["C", 0.8333, 0.5, 0.2387], ["C", 0.0, 0.8333, 0.2387], ["C", 0.0, 0.3333, 0.2387], ["H", 0.1667, 0.6667, 0.2625], ["H", 0.3333, 0.0, 0.2625], ["H", 0.1667, 0.1667, 0.2625], ["H", 0.3333, 0.5, 0.2625], ["H", 0.5, 0.8333, 0.2625], ["H", 0.5, 0.3333, 0.2625], ["H", 0.6667, 0.6667, 0.2625], ["H", 0.8333, 0.0, 0.2625], ["H", 0.6667, 0.1667, 0.2625], ["H", 0.8333, 0.5, 0.2625], ["H", 0.0, 0.8333, 0.2625], ["H", 0.0, 0.3333, 0.2625], ["Ga", 0.3262, 0.3403, 0.9418], ["O", 0.8572, 0.8447, 0.6938], ["O", 0.4876, 0.2044, 0.8618], ["O", 0.4686, 0.3115, 0.9174], ["O", 0.5259, 0.9684, 0.7529], ["Ga", 0.5086, 0.824, 0.8714], ["O", 0.3567, 0.6553, 0.7606], ["Ga", 0.1569, 0.9915, 0.9395], ["O", 0.6759, 0.7896, 0.7448], ["O", 0.8982, 0.7248, 0.7957], ["Ga", 0.1979, 0.0037, 0.7356], ["Ga", 0.1783, 0.6729, 0.6764], ["O", 0.9379, 0.0302, 0.8065], ["O", 0.7401, 0.2356, 0.8477], ["Sn", 0.9632, 0.3397, 0.8459], ["O", 0.0092, 0.8749, 0.9119], ["Ga", 0.5163, 0.3637, 0.7159], ["O", 0.3454, 0.689, 0.6475], ["O", 0.8732, 0.8393, 0.8523], ["O", 0.3478, 0.8115, 0.6982], ["O", 0.5812, 0.63, 0.8061], ["O", 0.1711, 0.3416, 0.9648], ["O", 0.8502, 0.6608, 0.6487], ["O", 0.4044, 0.8946, 0.8481], ["O", 0.3806, 0.3111, 0.81], ["O", 0.8259, 0.0004, 0.9148], ["O", 0.7686, 0.4492, 0.9136], ["Ga", 0.4787, 0.4827, 0.8356], ["Ga", 0.2295, 0.81, 0.8259], ["Ga", 0.7695, 0.6793, 0.8245], ["Sn", 0.848, 0.0105, 0.6732], ["O", 0.1775, 0.8457, 0.963], ["O", 0.5088, 0.6734, 0.6945], ["Ga", 0.022, 0.9143, 0.7925], ["O", 0.3374, 0.1652, 0.648], ["O", 0.9874, 0.4804, 0.9631], ["Ga", 0.5733, 0.0673, 0.8374], ["O", 0.8203, 0.664, 0.9626], ["O", 0.0119, 0.6695, 0.6931], ["Ga", 0.8351, 0.507, 0.6776], ["O", 0.8136, 0.1649, 0.9633], ["Ga", 0.8452, 0.3293, 0.7376], ["O", 0.0197, 0.1811, 0.6924], ["Ga", 0.8226, 0.3246, 0.9383], ["O", 0.0025, 0.4925, 0.6478], ["Ga", 0.1547, 0.4985, 0.9404], ["O", 0.1101, 0.7677, 0.8596], ["O", 0.1749, 0.1771, 0.9161], ["Ga", 0.3565, 0.5034, 0.6765], ["Ga", 0.0803, 0.6103, 0.8811], ["O", 0.4942, 0.4675, 0.7503], ["Ga", 0.6838, 0.6951, 0.7064], ["O", 0.3121, 0.6707, 0.9629], ["Ga", 0.5286, 0.6439, 0.7668], ["Sn", 0.1511, 0.5063, 0.7782], ["O", 0.5088, 0.1962, 0.7042], ["Ga", 0.9958, 0.1726, 0.9084], ["O", 0.1581, 0.0075, 0.6959], ["O", 0.4931, 0.112, 0.8055], ["O", 0.4996, 0.4825, 0.9632], ["O", 0.0162, 0.4833, 0.748], ["Ga", 0.6649, 0.9967, 0.9354], ["O", 0.1802, 0.6369, 0.8109], ["O", 0.9888, 0.3398, 0.9167], ["O", 0.3252, 0.1673, 0.9644], ["Ga", 0.0161, 0.8311, 0.6745], ["Ga", 0.6681, 0.5274, 0.9363], ["O", 0.6751, 0.9789, 0.6978], ["Ga", 0.5235, 0.1387, 0.7642], ["O", 0.3656, 0.1675, 0.7529], ["O", 0.0004, 0.3255, 0.8036], ["O", 0.1505, 0.4929, 0.8645], ["O", 0.0048, 0.993, 0.6471], ["O", 0.6628, 0.51, 0.8466], ["Ga", 0.5065, 0.8358, 0.6744], ["O", 0.1764, 0.6598, 0.9157], ["O", 0.325, 0.0083, 0.9187], ["Ga", 0.8281, 0.8344, 0.9329], ["O", 0.4841, 0.5033, 0.6478], ["Ga", 0.1953, 0.183, 0.6769], ["O", 0.6809, 0.3056, 0.7542], ["O", 0.5051, 0.0054, 0.6486], ["O", 0.8578, 0.1753, 0.6474], ["O", 0.6588, 0.1641, 0.918], ["Ga", 0.8555, 0.0001, 0.8444], ["Ga", 0.4969, 0.1625, 0.9374], ["Ga", 0.3442, 0.1336, 0.8266], ["O", 0.067, 0.0315, 0.7592], ["O", 0.9991, 0.9844, 0.9627], ["O", 0.9094, 0.4851, 0.8622], ["O", 0.204, 0.0695, 0.8599], ["Ga", 0.5063, 0.1688, 0.6656], ["O", 0.3489, 0.3657, 0.8651], ["Ga", 0.0122, 0.3453, 0.6754], ["O", 0.4955, 0.8614, 0.9114], ["Ga", 0.3474, 0.8095, 0.7394], ["O", 0.3025, 0.4804, 0.9203], ["O", 0.67, 0.8602, 0.6473], ["Ga", 0.3119, 0.5007, 0.8812], ["Ga", 0.6917, 0.9731, 0.7387], ["O", 0.3423, 0.3415, 0.698], ["O", 0.4606, 0.6422, 0.8596], ["O", 0.8586, 0.3552, 0.6962], ["Ga", 0.3322, 0.2046, 0.8868], ["O", 0.6551, 0.3234, 0.9637], ["O", 0.6656, 0.9541, 0.8469], ["Ga", 0.0504, 0.8923, 0.8723], ["O", 0.6686, 0.3363, 0.6484], ["O", 0.4931, 0.9962, 0.9627], ["Ga", 0.325, 0.8306, 0.9353], ["O", 0.1756, 0.3249, 0.6477], ["Sn", 0.6928, 0.3703, 0.8727], ["Ga", 0.9994, 0.166, 0.7752], ["O", 0.1826, 0.3317, 0.7673], ["O", 0.2008, 0.9547, 0.8091], ["O", 0.2143, 0.8556, 0.7506], ["O", 0.8482, 0.1475, 0.7508], ["O", 0.6899, 0.6751, 0.913], ["O", 0.1866, 0.5059, 0.6893], ["O", 0.1612, 0.8211, 0.6483], ["Ga", 0.3443, 0.3133, 0.77], ["O", 0.9718, 0.1717, 0.8652], ["O", 0.6775, 0.8533, 0.9618], ["O", 0.6899, 0.5245, 0.7025]]}, "definitions": "The barrier for holes is the channel's valence edge less the insulator's, and that for electrons is the insulator's conduction edge less the channel's. By our own rule, the glass's valence edge passes over one filled level for every 20 anions, which in oxides usually puts it 0.2 to 0.7 eV under the highest, and with nitrogen can put it further. Its conduction edge passes over up to as many empty levels that are spread over fewer than ten atoms.", "run_times": ["r²SCAN and HSE06 on the channel's crystal (8 atoms): 8 s on 16 vCPUs (Intel Xeon).", "melt, quench and vibrations of the glass with PET-MAD, 6 runs (125 atoms): 1,411 to 2,891 s each on 4 vCPUs (AMD EPYC, Intel Xeon).", "r²SCAN relaxation of the glass in the DFT code, 6 runs (125 atoms): 175 to 700 s each on 16 vCPUs (Intel Xeon).", "levels of the glass in the DFT code, once with HSE06 and twice with dielectric-dependent PBE0, 6 runs (125 atoms): 685 to 1,066 s each on 16 vCPUs (Intel Xeon).", "melt and quench of the insulator on the channel with PET-MAD, 10 runs (292 atoms): 824 to 1,701 s each on 16 vCPUs (AMD EPYC, Intel Xeon).", "r²SCAN relaxation of the stack in the DFT code, 10 runs (388 atoms): 223 to 685 s each on 16 vCPUs (Intel Xeon)."]}